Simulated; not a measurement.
{"material": "amorphous Sn₃₈Zn₃₇In₂₅ oxide", "family": "amorphous oxide semiconductors", "design": {"base": "In", "second": "Zn", "second_percent": 37, "third": "Sn", "third_percent": 38, "fourth": null, "fourth_percent": 0}, "nominal_atomic_percent": {"In": 9.98, "O": 60.08, "Sn": 15.17, "Zn": 14.77}, "method": "One cell of this glass, which learned potentials quenched from the melt and DFT then relaxed. One cell's values scatter about the glass's. Springs kept the hot anions from pairing. So fast a quench leaves more disorder than a real glass has, and the composition may really crystallise or unmix. VASP then calculated the cells in r²SCAN+rVV10 at one k-point, without spin. A cell counts as relaxed if no force is over 0.15 eV/Å. A learned potential proposes how the ions follow a strain or a field, and directions in which it slides are pinned. That can leave one cell's modulus a fifth too high. The moduli are Voigt's averages, an upper bound. Neighbours are counted within 1.32 times the cation's usual distance to its three nearest anions, and their means are over the cations. The mean bond length averages each kind of bond's median. The formation energy is from the elements' crystals and molecules, whose runs had their own cutoff and k-meshes, with no correction. The electrons' responses are plain r²SCAN's. ε∞ is from our DFT code, by perturbation theory on a 3×3×3 mesh, with the cells as VASP had relaxed them. The ions' part of κ is VASP's, with Born charges from a finite field at one k-point. The spectrum is VASP's, of independent electrons on a 3×3×3 mesh, with the empty bands raised by HSE06's shift. Tauc's line is fitted where α is 30,000 to 200,000 per cm, and no gap is given where it ends well below the cells' lowest transitions. The index is at 633 nm, from our DFT code's ε∞, with that spectrum's dispersion.", "check_against_measurements": {"summary": "Against measurements on dense films and bulk glasses of oxides and oxynitrides, this method's mean error, and its root-mean-square error in a change, were: density 1% low and 5% (45 cases); Young's modulus 18% low and 21% (29 cases); index 1% high and 3% (34 cases); dielectric constant κ 3% low and 37% (76 cases); Tauc gap 13% low and 23% (31 cases, and 1 with no value). Over amorphous materials of all sorts, they were 1% high and 2% for 50 bond lengths, and 1% high and 13% for 53 coordination numbers. No formation energy or thermal conductivity was compared. Those cases had ε∞ from VASP's finite field at one k-point, so the index and κ with our DFT code's ε∞ haven't been compared with measurements.", "properties": {"density": {"bar": "met", "least_change_taken_as_resolved": "12%"}, "Young's modulus": {"bar": "missed, with an error in a change of 21% (23% among films), against a bar of 11% and 64% for predicting no change", "least_change_taken_as_resolved": "26%"}, "refractive index": {"bar": "missed, with an error in a change of 4.1% among films, against a bar of 3.5% and 19% for predicting no change", "least_change_taken_as_resolved": "7%"}, "dielectric constant κ": {"bar": "missed, with an error in a change of 37% (45% among films), against a bar of 15% and 90% for predicting no change", "least_change_taken_as_resolved": "57%"}, "mean bond length": {"bar": "missed, with an error in a change of 2.7% among films, against a bar of 2% and 22% for predicting no change", "least_change_taken_as_resolved": "4%"}, "mean coordination number": {"bar": "missed, with an error in a change of 13% (15% among films), against a bar of 10% and 69% for predicting no change", "least_change_taken_as_resolved": "17%"}}}, "atoms_in_the_cell": {"In": 10, "O": 60, "Sn": 15, "Zn": 15}, "density_g_per_cm3": 6.431, "youngs_modulus_gpa": 111.456, "mean_coordination": 5.3, "mean_bond_length_angstrom": 2.066, "formation_energy_ev_per_atom": -1.723, "static_dielectric_constant": 17.129, "refractive_index": 2.131, "bulk_modulus_gpa": 101.299, "shear_modulus_gpa": 42.327, "electronic_dielectric_constant": 4.306, "hse06_gap_between_levels_at_gamma_ev": 2.104, "failures": [], "structure_from_the_learned_potential": {"cubic_cell_side_angstrom": 10.818, "positions_angstrom": {"In": [[3.855, 1.176, 8.462], [6.661, 5.363, 9.853], [10.443, 2.206, 2.487], [9.899, 9.414, 2.803], [3.022, 9.605, 10.527], [10.57, 7.879, 5.767], [7.839, 0.833, 8.013], [4.299, 6.737, 1.294], [5.411, 3.844, 7.202], [3.553, 1.671, 1.897]], "O": [[3.085, 5.302, 0.387], [6.694, 7.047, 8.555], [2.698, 8.028, 1.977], [9.219, 9.509, 4.912], [7.355, 4.719, 6.602], [4.068, 2.475, 10.314], [5.269, 9.576, 5.381], [6.609, 3.353, 8.873], [10.368, 7.357, 8.472], [2.108, 5.756, 8.403], [1.546, 2.446, 1.482], [5.606, 1.304, 1.454], [7.212, 9.636, 7.482], [9.889, 1.459, 0.557], [9.522, 4.168, 1.596], [0.992, 9.373, 6.528], [1.562, 8.956, 9.27], [8.215, 2.17, 2.873], [4.712, 10.415, 9.494], [3.272, 0.547, 6.485], [7.985, 10.09, 1.878], [2.34, 3.845, 5.164], [7.293, 0.789, 10.032], [3.925, 3.568, 2.511], [9.277, 2.432, 9.032], [2.986, 10.561, 1.476], [8.682, 7.465, 2.26], [1.061, 3.796, 9.795], [10.448, 2.693, 4.535], [5.75, 1.308, 7.391], [10.302, 9.407, 0.691], [7.019, 0.441, 4.668], [9.399, 5.395, 4.081], [1.907, 0.762, 9.411], [4.455, 5.5, 5.996], [5.368, 8.632, 2.174], [0.016, 6.351, 0.225], [10.536, 4.645, 7.147], [6.478, 4.794, 3.771], [4.261, 8.255, 7.454], [6.546, 7.496, 4.74], [8.82, 5.135, 9.249], [6.335, 6.437, 0.832], [7.44, 8.975, 10.308], [0.159, 7.75, 3.473], [0.575, 1.239, 6.87], [3.856, 6.12, 3.368], [5.113, 2.829, 5.321], [4.341, 7.929, 10.237], [3.068, 8.474, 4.619], [1.068, 5.32, 2.858], [8.664, 7.246, 6.219], [4.055, 0.554, 3.732], [8.423, 2.114, 6.539], [0.141, 0.281, 3.331], [1.27, 6.403, 5.47], [7.089, 3.78, 0.54], [9.604, 10.457, 8.845], [3.316, 3.144, 7.772], [4.709, 5.212, 8.914]], "Sn": [[8.878, 10.593, 10.788], [2.02, 6.964, 3.632], [5.825, 8.835, 8.867], [8.817, 3.748, 7.645], [3.063, 4.184, 9.549], [10.105, 6.016, 2.16], [7.306, 9.263, 5.461], [4.409, 4.368, 4.235], [0.117, 5.49, 9.069], [7.119, 8.233, 1.327], [0.672, 10.501, 8.177], [6.076, 2.254, 10.597], [3.789, 9.512, 3.019], [5.114, 0.797, 5.496], [7.701, 5.884, 4.992]], "Zn": [[2.968, 9.396, 6.397], [2.485, 5.262, 6.533], [0.783, 1.974, 10.482], [8.514, 7.227, 8.179], [0.262, 4.485, 5.007], [3.603, 6.939, 8.712], [0.098, 0.744, 5.129], [2.201, 4.264, 1.743], [6.923, 0.722, 2.686], [0.099, 8.122, 10.267], [2.108, 2.309, 6.296], [9.031, 3.323, 10.71], [4.777, 7.471, 5.625], [8.435, 2.09, 4.72], [7.568, 3.955, 2.421]]}}, "structure_relaxed_by_dft": {"cubic_cell_side_angstrom": 10.793, "positions_angstrom": {"In": [[3.843, 1.177, 8.436], [6.647, 5.359, 9.839], [10.434, 2.187, 2.493], [9.894, 9.395, 2.801], [3.012, 9.588, 10.505], [10.551, 7.852, 5.784], [7.836, 0.808, 7.984], [4.282, 6.72, 1.292], [5.394, 3.866, 7.183], [3.547, 1.675, 1.885]], "O": [[3.069, 5.295, 0.387], [6.669, 7.029, 8.538], [2.673, 8.014, 1.966], [9.224, 9.529, 4.921], [7.335, 4.726, 6.582], [4.052, 2.473, 10.292], [5.26, 9.55, 5.379], [6.602, 3.343, 8.832], [10.346, 7.344, 8.421], [2.091, 5.746, 8.383], [1.543, 2.436, 1.483], [5.592, 1.293, 1.44], [7.214, 9.582, 7.465], [9.865, 1.442, 0.565], [9.506, 4.151, 1.592], [0.986, 9.369, 6.496], [1.579, 8.919, 9.223], [8.207, 2.16, 2.855], [4.704, 10.405, 9.482], [3.253, 0.554, 6.466], [7.974, 10.058, 1.891], [2.354, 3.835, 5.137], [7.281, 0.777, 10.003], [3.927, 3.571, 2.488], [9.277, 2.417, 9.01], [2.965, 10.549, 1.471], [8.661, 7.439, 2.265], [1.053, 3.782, 9.772], [10.432, 2.667, 4.538], [5.739, 1.269, 7.383], [10.299, 9.386, 0.691], [7.005, 0.442, 4.659], [9.377, 5.37, 4.072], [1.91, 0.75, 9.4], [4.452, 5.502, 5.979], [5.345, 8.628, 2.172], [0.018, 6.334, 0.219], [10.503, 4.627, 7.125], [6.458, 4.777, 3.759], [4.253, 8.244, 7.441], [6.54, 7.493, 4.67], [8.799, 5.123, 9.24], [6.325, 6.42, 0.849], [7.426, 8.944, 10.296], [0.149, 7.727, 3.477], [0.553, 1.242, 6.871], [3.845, 6.11, 3.362], [5.114, 2.827, 5.317], [4.336, 7.916, 10.222], [3.053, 8.467, 4.608], [1.063, 5.307, 2.863], [8.625, 7.254, 6.188], [4.051, 0.565, 3.723], [8.375, 2.119, 6.524], [0.185, 0.267, 3.321], [1.273, 6.39, 5.47], [7.066, 3.768, 0.529], [9.581, 10.403, 8.825], [3.305, 3.144, 7.745], [4.697, 5.207, 8.902]], "Sn": [[8.859, 10.558, 10.77], [2.012, 6.955, 3.63], [5.811, 8.821, 8.854], [8.778, 3.735, 7.637], [3.049, 4.178, 9.525], [10.083, 5.997, 2.155], [7.302, 9.242, 5.44], [4.396, 4.354, 4.221], [0.106, 5.474, 9.042], [7.097, 8.215, 1.344], [0.673, 10.475, 8.161], [6.061, 2.238, 10.556], [3.766, 9.502, 3.008], [5.105, 0.798, 5.485], [7.681, 5.875, 4.966]], "Zn": [[2.964, 9.378, 6.389], [2.488, 5.254, 6.52], [0.773, 1.961, 10.457], [8.483, 7.254, 8.155], [0.259, 4.467, 4.999], [3.571, 6.941, 8.698], [0.076, 0.683, 5.138], [2.183, 4.254, 1.737], [6.903, 0.72, 2.684], [0.107, 8.103, 10.233], [2.077, 2.304, 6.273], [9.013, 3.303, 10.69], [4.777, 7.462, 5.6], [8.419, 2.092, 4.706], [7.547, 3.942, 2.407]]}}, "run_times": ["r²SCAN response to a field in our DFT code, 4 runs (98 to 100 atoms): 28 to 34 s each on one H100."]}